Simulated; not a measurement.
{"formula": "Ra2CeReO6", "space_group": "Fm-3m", "property": "altermagnetism and spin splitting", "method": {"name": "r²SCAN+U (U = 1 eV on Ce)", "program": "dft", "known_error": "Its classing of a given order agreed with a second analysis for all 137 antiferromagnets in our tests, so it is as sure as the calculated order and structure."}, "notes": ["These values belong to the calculated collinear order, which may well not be the real one, and another order would have others.", "The values leave out spin–orbit coupling.", "The remaining notes are on the crystal's structure and ground state.", "Nearly all the compounds of Ra from which the hull is built are copies of like elements' compounds, so a missing competing phase is likelier than usual.", "The ground state's two gaps alone don't show whether spin–orbit coupling has inverted the bands.", "The magnetic orders were compared without spin–orbit coupling, which is strong on Re, and can change which is lowest.", "r²SCAN+U can choose the wrong magnetic order, or give one to a crystal that really has none."], "caution": "The crystal's structure or ground state is in some doubt; see the notes after the results.", "structure": {"cell": {"a": 8.573}, "sites": [["Ra", "8c", 0.25, 0.25, 0.25], ["Ce", "4a", 0, 0, 0], ["Re", "4b", 0.5, 0.5, 0.5], ["O", "24e", 0.265, 0, 0]], "relaxed_in": "r²SCAN+U (U = 1 eV on Ce)", "starting_structure": "a guess, made by putting other elements into another crystal's structure, with its cell estimated from like compounds, by learned potentials and a fit to DFT's volumes"}, "values": {"is_altermagnet": false, "largest_spin_moment_within_a_sphere_μB": 1.24}, "ground_state": {"method": "r²SCAN+U", "program": "dft", "energy_above_hull_meV_per_atom": 0, "magnetic_order": "antiferromagnetic"}, "notes_on_the_results": {"notes": ["In the calculated order, spins are opposed in 2/3 of the Re–Re pairs at 6.06 Å and in none at 8.57 Å. The real crystal's pattern can be another.", "It isn't an altermagnet, since a translation takes one spin's atoms to the other's, which makes the two spins' bands the same at every k-point. None of the orders that were searched is one.", "The remaining notes are on the crystal's structure and ground state.", "The crystal has moments on Re, which has no U, and in our tests on such compounds so narrow a gap in r²SCAN+U was typically a seventh of HSE06's."]}}